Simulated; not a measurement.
{"formula": "Sr2Cu3O5", "space_group": "Immm", "property": "vacancy", "of": {"defect": "Sr vacancy", "charge": 0}, "method": {"name": "r²SCAN supercell, relaxed in a fixed cell", "program": "dft", "known_error": "In 25 pure metals the vacancy's energy was 0.3 eV from the measured one on average and up to 1.1 eV off, and five vacancies other than O's in compounds with a gap were 0.2 to 1.1 eV too low; no alloy or metallic compound was checked, and of magnetic compounds only two oxides, whose O vacancies were 0.3 and 0.9 eV too high."}, "notes": ["Those differ slightly, which adds to the error of any difference between the runs, and can by itself fail a check.", "Only the neutral defect was calculated, though in a crystal with a gap a charged one may cost less.", "The remaining notes are on the crystal's structure and ground state.", "A real form can lie above another if it is made at high pressure or temperature. DFT can also misrank two forms, as r²SCAN puts rutile above anatase, and hcp Co above bcc.", "r²SCAN can choose the wrong magnetic order, or give one to a crystal that really has none."], "caution": "The crystal's structure or ground state is in some doubt; see the notes after the results.", "structure": {"cell": {"a": 3.408, "b": 3.902, "c": 18.588}, "sites": [["Sr", "4i", 0, 0, 0.3941], ["Cu", "2a", 0, 0, 0], ["Cu", "4i", 0, 0, 0.2112], ["O", "2d", 0.5, 0, 0.5], ["O", "4i", 0, 0, 0.104], ["O", "4j", 0.5, 0, 0.2823]], "relaxed_in": "r²SCAN", "starting_structure": "a calculated one from the Materials Project"}, "values": {"formation_energy_with_its_atom_put_in_its_element_eV": null, "element_as": null, "change_of_net_moment_muB": null}, "ground_state": {"method": "r²SCAN", "program": "dft", "energy_above_hull_meV_per_atom": 46, "magnetic_order": "antiferromagnetic"}, "notes_on_the_results": {"notes": ["Its energy isn't settled. The crystal itself has a lower form, into which the defect lets it relax. With the atom put back, the supercell of 80 atoms relaxes to 6 meV per atom under the crystal, or 0.47 eV in all. There Cu has moved furthest, by 0.25 Å, and to within 0.1 Å the space group is C2/m. It changes the moments of atoms over 5.1 Å away by up to 0.4 μB, so the supercell has left the crystal's magnetic state. In a supercell of 80 atoms that repeats every 10.4 Å, the calculation gave 7.30 eV for the vacancy, against fcc Sr (space group Fm-3m, ferromagnetic in r²SCAN, unlike the real metal; the moments lower that metal by about 8 meV per Sr atom). The vacancy is set against the supercell relaxed without it, which lies 0.47 eV under the undistorted crystal. A lone vacancy's energy in this crystal may be very different, so nothing here counts as a value. A learned potential (PET-OMat) gave DFT its first guess. Four further starting structures for DFT had a new bond between two of the vacancy's anions. One of those gave the lowest form, though those anions moved apart again. Its lead over the other forms may include the crystal's own gain.", "The remaining notes are on the crystal's structure and ground state.", "Another structure of this formula, one from the Materials Project in space group Cmmm, lies 38 meV per atom below the crystal.", "Without a U, the gap in r²SCAN of a compound with moments on an open d shell can be several times too narrow."]}, "run_times": {"this_property": ["The learned potential PET-OMat, relaxations of a supercell with a vacancy (79 atoms, 1 defect position): 63 s on 16 vCPUs (AMD EPYC).", "r²SCAN relaxation in a fixed cell, 7 runs (12 k-points, spin-polarised): from 2.3 min (79 atoms, 6 steps) to 20 min (79 atoms, 22 steps) on 16 vCPUs, summing to 72 min.", "r²SCAN single point, 16 runs (spin-polarised): from 37 s (20 atoms, 144 k-points) to 13 min (79 atoms, 36 k-points) on 16 vCPUs, summing to 75 min.", "r²SCAN single point (20 atoms, 48 k-points, spin-polarised): 25 s on 4 vCPUs (AMD EPYC).", "r²SCAN single point (79 atoms, 12 k-points, spin-polarised): 5.7 min on 16 vCPUs (AMD EPYC).", "Together these used 41 vCPU-hours.", "Its runs, timed or not, include those on the perfect crystal, but not any shared ones behind its element's energy."]}}